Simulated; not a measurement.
{"series": "XPS lines: O in place of N, in a stack of amorphous ZrO₂ between TiN(001) electrodes with 5.2 more O per nm², by its depth", "what_changes": "its depth. The atom with the hole differs too, as each member says", "about": "These values are gathered from the members' own records, and the series may have further members that aren't given here. A pair of members is compared in the methods that have both. The methods disagree on it if two put it in opposite orders, each by more than any stated margin, and it's otherwise too close to tell if one is within that margin. Signs are counted likewise. A percentage is null where the mean size is within the margin. Agreement between methods doesn't show that they're right.", "quantities": [{"quantity": "the change that the defect makes in an atom's N 1s binding energy, in eV", "methods_and_checks": ["XPS binding energies by ΔSCF in VASP 6.6.1, with plane waves to 420 eV and PAW potentials, in the meta-GGA r²SCAN, the meta-GGA LAK and the GGA PBEsol, each self-consistent. A binding energy is the total energy with one core electron taken from one atom, less the ground state's, with the atoms held. The valence electrons relax about the hole. The hole is spherical and has no spin, and the other core electrons are frozen, so there are no multiplets, spin–orbit splittings, satellites or widths. The structures were relaxed beforehand in our DFT code's r²SCAN. The runs have the one k-point (¼, ¼, 0), 0.2 eV of Gaussian smearing and no spin. The electron goes to the Fermi level, so the cell stays neutral. The hole's periodic images are removed by this study's own model of a Gaussian charge between grounded plates, with the oxide's calculated optical permittivity. The metal's electrons screen the hole, partly on its own atom, whose gain is counted in the bands within about 1 eV of the Fermi level. Holes are made only in the metal and within about 5.5 Å of it, since in so small a cell a further one and its images can pull the oxide's conduction band down to the Fermi level. The defect has the lowest form that a search found near its site, from starts that were built by rule or proposed by learned potentials. It's named as it was built, and its bonds show what it became. Only a few of the added and near atoms have a hole. Most near ones were picked for a bond to an added atom or for the largest change of their potential in our DFT code, so they aren't typical. The Fermi level sets its charge. Its own images are removed by that model too, with the static permittivity and a charge that is fitted to the far atoms' levels. Each binding energy is calculated as a difference from the same line in a gas, and put on an absolute scale by the measured N 1s at 405.56 eV in NH₃ (as given in Huang, J. Chem. Theory Comput., 20, 7990, 2024). A shift uses no measured value. Against measurements, this study's HSE06 values (r²SCAN's at metals) were off on average by 0.32 eV (28.4%) in 55 shifts of atoms at interfaces or defects (with the right sign in 50 of the 51 of 0.3 eV or more), 0.33 eV (12.1%) in 16 shifts between layers (with the right sign in 16 of the 16 of 0.3 eV or more) and 0.42 eV (42% of a typical shift of 1 eV) in 38 lines counted from another element's or from a metal's Fermi level. Our marks are 25% with nine right signs in ten for each of the first two groups, and 0.5 eV for the third. By those, the first misses. Without GeO₂'s values, whose miss led us to change Ge's PAW file, the first group was 0.29 eV (26.6%) off, and the first misses. 49 more measured values have no calculated one. A measured peak's assignment to a bonding is itself often inferred, and some were measured on another shell, as Ga's and Ge's 3d. As a test of the frozen core, HSE06's shifts between gas molecules were set against all-electron ΔSCF in PySCF: N 1s was, on average over 5 shifts, 0.07 eV (2%) off. Each value is one atom's, in one small model, and atoms of one bonding differ by a few tenths of an eV in a glass. The core is frozen but for the hole."], "members": [{"member": "O in place of N (built at N75), 4.3 Å into the electrode from the electrode's outer plane at interface 1: N46, 3.0 Å from the defect's centre, with bonds to six Ti", "r²SCAN": 0.13, "LAK": 0.14, "PBEsol": 0.12}, {"member": "O in place of N (built at N108), in the electrode's outer plane at interface 1: N84, 2.9 Å from the defect's centre, with bonds to six Ti", "r²SCAN": 0.07, "LAK": 0.08, "PBEsol": 0.07}], "agreement": {"margin": 0.1, "all methods": {"on_each_member's_sign": {"agree": 1, "disagree": 0, "too_close_to_tell": 1}, "on_each_pair's_order": {"agree": 0, "disagree": 0, "too_close_to_tell": 1}}, "LAK against r²SCAN": {"on_each_member's_sign": {"agree": 1, "disagree": 0, "too_close_to_tell": 1}, "on_each_pair's_order": {"agree": 0, "disagree": 0, "too_close_to_tell": 1}, "mean_difference": 0.01, "mean_absolute_difference_as_percent_of_the_mean_size": null, "mean_absolute_difference_in_changes_between_members_as_percent_of_their_mean_size": null}, "PBEsol against r²SCAN": {"on_each_member's_sign": {"agree": 1, "disagree": 0, "too_close_to_tell": 1}, "on_each_pair's_order": {"agree": 0, "disagree": 0, "too_close_to_tell": 1}, "mean_difference": -0.005, "mean_absolute_difference_as_percent_of_the_mean_size": null, "mean_absolute_difference_in_changes_between_members_as_percent_of_their_mean_size": null}}}, {"quantity": "the added atom's O 1s binding energy from the Fermi level, in eV", "methods_and_checks": ["XPS binding energies by ΔSCF in VASP 6.6.1, with plane waves to 420 eV and PAW potentials, in the meta-GGA r²SCAN, the meta-GGA LAK and the GGA PBEsol, each self-consistent. A binding energy is the total energy with one core electron taken from one atom, less the ground state's, with the atoms held. The valence electrons relax about the hole. The hole is spherical and has no spin, and the other core electrons are frozen, so there are no multiplets, spin–orbit splittings, satellites or widths. The structures were relaxed beforehand in our DFT code's r²SCAN. The runs have the one k-point (¼, ¼, 0), 0.2 eV of Gaussian smearing and no spin. The electron goes to the Fermi level, so the cell stays neutral. The hole's periodic images are removed by this study's own model of a Gaussian charge between grounded plates, with the oxide's calculated optical permittivity. The metal's electrons screen the hole, partly on its own atom, whose gain is counted in the bands within about 1 eV of the Fermi level. Holes are made only in the metal and within about 5.5 Å of it, since in so small a cell a further one and its images can pull the oxide's conduction band down to the Fermi level. The defect has the lowest form that a search found near its site, from starts that were built by rule or proposed by learned potentials. It's named as it was built, and its bonds show what it became. Only a few of the added and near atoms have a hole. Most near ones were picked for a bond to an added atom or for the largest change of their potential in our DFT code, so they aren't typical. The Fermi level sets its charge. Its own images are removed by that model too, with the static permittivity and a charge that is fitted to the far atoms' levels. Each binding energy is calculated as a difference from the same line in a gas, and put on an absolute scale by the measured O 1s at 539.9 eV in H₂O (as given in Huang, J. Chem. Theory Comput., 20, 7990, 2024). A shift uses no measured value. Against measurements, this study's HSE06 values (r²SCAN's at metals) were off on average by 0.32 eV (28.4%) in 55 shifts of atoms at interfaces or defects (with the right sign in 50 of the 51 of 0.3 eV or more), 0.33 eV (12.1%) in 16 shifts between layers (with the right sign in 16 of the 16 of 0.3 eV or more) and 0.42 eV (42% of a typical shift of 1 eV) in 38 lines counted from another element's or from a metal's Fermi level. Our marks are 25% with nine right signs in ten for each of the first two groups, and 0.5 eV for the third. By those, the first misses. Without GeO₂'s values, whose miss led us to change Ge's PAW file, the first group was 0.29 eV (26.6%) off, and the first misses. 49 more measured values have no calculated one. A measured peak's assignment to a bonding is itself often inferred, and some were measured on another shell, as Ga's and Ge's 3d. Of the shifts in the first two groups, O's 12 were 0.50 eV (32.1%) off. As a test of the frozen core, HSE06's shifts between gas molecules were set against all-electron ΔSCF in PySCF: O 1s was, on average over 15 shifts, 0.02 eV (1%) off. Each value is one atom's, in one small model, and atoms of one bonding differ by a few tenths of an eV in a glass. The core is frozen but for the hole."], "members": [{"member": "O in place of N (built at N75), 4.3 Å into the electrode from the electrode's outer plane at interface 1: O299, added, with bonds to six Ti", "r²SCAN": 531.58, "LAK": 531.59, "PBEsol": 531.59}, {"member": "O in place of N (built at N108), in the electrode's outer plane at interface 1: O299, added, with bonds to five Ti", "r²SCAN": 530.44, "LAK": 530.45, "PBEsol": 530.53}], "agreement": {"margin": 0.1, "all methods": {"on_each_member's_sign": {"agree": 2, "disagree": 0}, "on_each_pair's_order": {"agree": 1, "disagree": 0}}, "LAK against r²SCAN": {"on_each_member's_sign": {"agree": 2, "disagree": 0}, "on_each_pair's_order": {"agree": 1, "disagree": 0}, "mean_difference": 0.01, "mean_absolute_difference_as_percent_of_the_mean_size": 0.0, "mean_absolute_difference_in_changes_between_members_as_percent_of_their_mean_size": 0.0}, "PBEsol against r²SCAN": {"on_each_member's_sign": {"agree": 2, "disagree": 0}, "on_each_pair's_order": {"agree": 1, "disagree": 0}, "mean_difference": 0.05, "mean_absolute_difference_as_percent_of_the_mean_size": 0.0, "mean_absolute_difference_in_changes_between_members_as_percent_of_their_mean_size": 7.0}}}, {"quantity": "the change that the defect makes in an atom's Ti 2p binding energy, in eV", "methods_and_checks": ["XPS binding energies by ΔSCF in VASP 6.6.1, with plane waves to 420 eV and PAW potentials, in the meta-GGA r²SCAN, the meta-GGA LAK and the GGA PBEsol, each self-consistent. A binding energy is the total energy with one core electron taken from one atom, less the ground state's, with the atoms held. The valence electrons relax about the hole. The hole is spherical and has no spin, and the other core electrons are frozen, so there are no multiplets, spin–orbit splittings, satellites or widths. The structures were relaxed beforehand in our DFT code's r²SCAN. The runs have the one k-point (¼, ¼, 0), 0.2 eV of Gaussian smearing and no spin. The electron goes to the Fermi level, so the cell stays neutral. The hole's periodic images are removed by this study's own model of a Gaussian charge between grounded plates, with the oxide's calculated optical permittivity. The metal's electrons screen the hole, partly on its own atom, whose gain is counted in the bands within about 1 eV of the Fermi level. Holes are made only in the metal and within about 5.5 Å of it, since in so small a cell a further one and its images can pull the oxide's conduction band down to the Fermi level. The defect has the lowest form that a search found near its site, from starts that were built by rule or proposed by learned potentials. It's named as it was built, and its bonds show what it became. Only a few of the added and near atoms have a hole. Most near ones were picked for a bond to an added atom or for the largest change of their potential in our DFT code, so they aren't typical. The Fermi level sets its charge. Its own images are removed by that model too, with the static permittivity and a charge that is fitted to the far atoms' levels. Each binding energy is calculated as a difference from the same line in a gas, and put on an absolute scale by the measured Ti 2p₃/₂ at 465.4 eV in TiCl₄ (as given in Kahk, Faraday Discuss., 236, 364, 2022). A shift uses no measured value. Against measurements, this study's HSE06 values (r²SCAN's at metals) were off on average by 0.32 eV (28.4%) in 55 shifts of atoms at interfaces or defects (with the right sign in 50 of the 51 of 0.3 eV or more), 0.33 eV (12.1%) in 16 shifts between layers (with the right sign in 16 of the 16 of 0.3 eV or more) and 0.42 eV (42% of a typical shift of 1 eV) in 38 lines counted from another element's or from a metal's Fermi level. Our marks are 25% with nine right signs in ten for each of the first two groups, and 0.5 eV for the third. By those, the first misses. Without GeO₂'s values, whose miss led us to change Ge's PAW file, the first group was 0.29 eV (26.6%) off, and the first misses. 49 more measured values have no calculated one. A measured peak's assignment to a bonding is itself often inferred, and some were measured on another shell, as Ga's and Ge's 3d. As a test of the frozen core, HSE06's shifts between gas molecules were set against all-electron ΔSCF in PySCF: Ti 2p was, in one shift, 0.29 eV (7%) too large. Each value is one atom's, in one small model, and atoms of one bonding differ by a few tenths of an eV in a glass. The core is frozen but for the hole."], "members": [{"member": "O in place of N (built at N75), 4.3 Å into the electrode from the electrode's outer plane at interface 1: Ti104, bonded to the added O, with bonds to five N and one O", "r²SCAN": 0.12, "LAK": 0.12, "PBEsol": 0.1}, {"member": "O in place of N (built at N108), in the electrode's outer plane at interface 1: Ti128, bonded to the added O, with bonds to four N and three O", "r²SCAN": 0.08, "LAK": 0.07, "PBEsol": 0.1}], "agreement": {"margin": 0.1, "all methods": {"on_each_member's_sign": {"agree": 0, "disagree": 0, "too_close_to_tell": 2}, "on_each_pair's_order": {"agree": 0, "disagree": 0, "too_close_to_tell": 1}}, "LAK against r²SCAN": {"on_each_member's_sign": {"agree": 1, "disagree": 0, "too_close_to_tell": 1}, "on_each_pair's_order": {"agree": 0, "disagree": 0, "too_close_to_tell": 1}, "mean_difference": -0.005, "mean_absolute_difference_as_percent_of_the_mean_size": null, "mean_absolute_difference_in_changes_between_members_as_percent_of_their_mean_size": null}, "PBEsol against r²SCAN": {"on_each_member's_sign": {"agree": 0, "disagree": 0, "too_close_to_tell": 2}, "on_each_pair's_order": {"agree": 0, "disagree": 0, "too_close_to_tell": 1}, "mean_difference": 0.0, "mean_absolute_difference_as_percent_of_the_mean_size": null, "mean_absolute_difference_in_changes_between_members_as_percent_of_their_mean_size": null}}}]}